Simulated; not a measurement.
{"formula": "Tl2PdF4", "space_group": "C2/m", "property": "orbital make-up of the electronic states", "method": {"name": "r²SCAN, with Löwdin's projections of the states", "program": "our DFT code", "known_error": "In our tests on 61 crystals, our DFT code and VASP agreed within 0.05 eV on a centre and 1 point on a share nine times in ten, but another choice of orbitals often changes a share by 10 to 60% of itself, and typically moves a centre by 0.1 eV, or by 0.3 for an early metal's d and 0.7 for a metal's p."}, "notes": ["Our DFT code projects the states on free atoms' orbitals, made orthogonal by Löwdin's method, and our own script averages over energy, so counts and shares are approximate.", "A shell's centre is the mean energy of the middle 80% of its filled states, over all its element's atoms, and its marks are the means around their 10% and 90% points. Its count includes its share of the bonds, so a formally empty shell has one too.", "What a shell has below the lowest energy that is counted, as in the 2s bands of N, O and F, is left out, so its count can be short.", "Energies are from the valence-band top, and states are counted down to −12 eV, or −17 for Tl 6s. A shell may have gaps between its marks, so its centre is a mean and needn't be a level. Weight in a distant band can pull a mark far out, and the centre too.", "The shares of the highest filled and the lowest empty state are means over any states that are degenerate with them. Those within 0.3 eV can differ, since a flatter band nearby can outweigh that state.", "The rest of the states lies in shells that aren't named, such as most elements' outer s, or in no orbital, as between the atoms. Most metals' empty p shells aren't projected on, so their neighbours' counts and shares take in part of that weight.", "These states are calculated without spin–orbit coupling, which would split Tl 6p.", "The remaining notes are on the crystal's structure and ground state.", "In our tests on compounds of Rh, Ir, Pd, Pt or Au with oxygen or a halogen, the gap in r²SCAN was typically 30 to 50% narrower than HSE06's, which may itself be too wide."], "structure": {"cell": {"a": 9.812, "b": 6.047, "c": 4.506, "beta": 85.52}, "sites": [["Tl", "4i", 0.3413, 0, 0.296], ["Pd", "2a", 0, 0, 0], ["F", "8j", 0.1043, 0.2337, 0.1879]], "relaxed_in": "r²SCAN", "starting_structure": "a calculated one, made by putting other elements into a structure from the Materials Project or the Crystallography Open Database and relaxing it with the learned potential PET-OMat"}, "values": {"filled_shells": {"Tl 6s": {"electrons_per_atom": 1.8, "centre_eV": -3.0, "lower_mark_eV": -5.8, "upper_mark_eV": -1.3}, "Tl 6p": {"electrons_per_atom": 0.5, "centre_eV": -3.9, "lower_mark_eV": -5.8, "upper_mark_eV": -1.0}, "Pd 4d": {"electrons_per_atom": 8.4, "centre_eV": -1.5, "lower_mark_eV": -5.5, "upper_mark_eV": -0.5}, "F 2p": {"electrons_per_atom": 5.6, "centre_eV": -4.04, "lower_mark_eV": -5.7, "upper_mark_eV": -1.8}}, "shares_within_0.3_eV_of_the_valence_band_top_percent": {"Pd 4d": 53, "F 2p": 28, "Tl 6s": 14, "Tl 6p": 2, "the rest": 3}, "shares_within_0.3_eV_of_the_conduction_band_bottom_percent": {"Pd 4d": 58, "F 2p": 30, "Tl 6p": 5, "Tl 6s": 1, "the rest": 5}, "shares_of_the_highest_filled_state_percent": {"Pd 4d": 49, "F 2p": 30, "Tl 6s": 17, "Tl 6p": 1, "the rest": 3}, "shares_of_the_lowest_empty_state_percent": {"Pd 4d": 56, "F 2p": 25, "Tl 6p": 9, "Tl 6s": 3, "the rest": 7}}, "ground_state": {"method": "r²SCAN", "program": "our DFT code", "energy_above_hull_meV_per_atom": 20, "magnetic_order": "none"}, "run_times": {"this_property": ["Our DFT code, r²SCAN single point with density of states (7 atoms, 150 k-points, 1,573-point k-mesh for the density of states): 9 s on 16 vCPUs (AMD EPYC)."]}}